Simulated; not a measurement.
{"formula": "Cs3Pu2Br9", "space_group": "P-3m1", "property": "altermagnetism and spin splitting", "method": {"name": "r²SCAN+U (U = 1 eV on Pu)", "program": "dft", "known_error": "Its classing of a given order agreed with a second analysis for all 137 antiferromagnets in our tests, so it is as sure as the calculated order and structure."}, "notes": ["These values belong to the calculated collinear order, which may well not be the real one, and another order would have others.", "The values leave out spin–orbit coupling.", "The remaining notes are on the crystal's structure and ground state.", "The moments on plutonium are the spins alone, without the orbital moment, which opposes the spin and is usually as large or larger. The real moments on plutonium, and their order, may be quite different, or they may vanish. With five 5f electrons plutonium's real moment is about 1 μB at most, and with six it is zero, so a larger spin here doesn't mean a larger real moment.", "With spin–orbit coupling a gap in r²SCAN+U is usually too narrow, so it needn't be nearer the real one than the gap without.", "r²SCAN+U can choose the wrong magnetic order, or give one to a crystal that really has none."], "caution": "The crystal's structure or ground state is in some doubt; see the notes after the results.", "values": {"is_altermagnet": false, "largest_spin_moment_within_a_sphere_μB": 4.76}, "structure": {"cell": {"a": 8.027, "c": 10.081}, "sites": [["Cs", "1a", 0, 0, 0], ["Cs", "2d", "1/3", "2/3", 0.3583], ["Pu", "2d", "1/3", "2/3", 0.8165], ["Br", "3e", 0.5, 0, 0], ["Br", "6i", 0.1643, 0.8357, 0.6693]], "relaxed_in": "r²SCAN+U (U = 1 eV on Pu)", "starting_structure": "a calculated one, made by putting other elements into a structure from the Materials Project or the Crystallography Open Database and relaxing it with the learned potential PET-OMat"}, "ground_state": {"method": "r²SCAN+U", "program": "dft", "energy_above_hull_meV_per_atom": 24, "magnetic_order": "antiferromagnetic"}, "notes_on_the_results": {"notes": ["In the calculated order, spins are opposed in 2/3 of the Pu–Pu pairs at 5.93 Å and in 1/3 at 7.89 Å. The real crystal's pattern can be another.", "It isn't an altermagnet, since a translation takes one spin's atoms to the other's, which makes the two spins' bands the same at every k-point. None of the orders that were searched is one.", "The remaining notes are on the crystal's structure and ground state.", "Another structure of this formula, one from Alexandria in space group R-3c, lies 13 meV per atom below the crystal.", "An order of the f orbitals strains the crystal by up to 0.3% and shifts atoms by up to 0.05 Å, which is averaged out in the structure that is given."]}}